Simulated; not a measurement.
{"formula": "PbZnF6", "space_group": "R-3", "property": "large polarons", "method": {"name": "r²SCAN, by Fröhlich's model and Feynman's solution of it, from the band masses, the Born charges and the vibrations at Γ", "program": "dft", "known_error": "In our tests on six simple semiconductors and halides, the electrons' coupling lay within 20% of the value that follows from measurements in five (listed by Devreese, arXiv:cond-mat/0004497) and was half of it in CuCl (whose measured phonon we took from memory), and holes, edges of d or f bands and compounds of Pb, Bi or Po weren't tested."}, "notes": ["Spin–orbit coupling is left out. Where an edge is made of the levels of Pb, other than s levels, it can change that carrier's mass severalfold, and the other values change with the mass.", "Masses are in electron masses, at the polar phonons' energy from each band edge, and α is the Fröhlich coupling. The model leaves out short-range forces, which can trap a carrier whatever its α.", "The remaining notes are on the crystal's structure and ground state.", "The gap of a halide in r²SCAN is typically 25 to 35% too narrow, by our tests."], "caution": "Some of these results are doubtful; see the notes after them.", "values": {"electron_frohlich_coupling": 3.63, "electron_polaron_binding_meV": 151, "electron_polaron_mass_m_e": 1.5, "hole_frohlich_coupling": 8.18, "hole_polaron_binding_meV": null, "hole_polaron_mass_m_e": null, "mean_longitudinal_polar_phonon_meV": 40}, "structure": {"cell": {"a": 5.173, "c": 14.321}, "sites": [["Pb", "3a", 0, 0, 0], ["Zn", "3b", 0, 0, 0.5], ["F", "18f", 0.0073, 0.3621, 0.2488]], "relaxed_in": "r²SCAN", "starting_structure": "a measured one from the Crystallography Open Database"}, "ground_state": {"method": "r²SCAN", "program": "dft", "energy_above_hull_meV_per_atom": 0, "magnetic_order": "none"}, "notes_on_the_results": {"notes": ["ε∞ is 2.69 and ε₀ is 7.28, and 1/ε∞ − 1/ε₀, as a mean over directions, is 0.234. The longitudinal polar modes that screen most lie between 21 and 69 meV. One mean stands for them only roughly.", "Electrons, at Γ: the conductivity mass is 0.65, and α uses ⟨√m⟩² = 0.65. Summed over the polar modes, α is 3.63, and with a mean phonon of 40 meV the length √(ħ/2mω) is 12.1 Å. The polaron is bound by 151 meV, and its mass is 1.5.", "Holes, at Γ: the conductivity mass is 2.5, and α uses ⟨√m⟩² = 3.3, over 2 bands. Summed over the polar modes, α is 8.18, and with a mean phonon of 40 meV the length √(ħ/2mω) is 5.4 Å. The polaron is bound by 395 meV, and its mass is 95. The bands' mixing, which is left out, would make the polaron heavier. By direction and band, the masses run from about 1.2 to 43 or more, so one mass stands for them only roughly. The polaron's binding and mass count as no value, since so strongly coupled a carrier may well trap itself and hop, which a large polaron's model doesn't describe."]}, "run_times": {"this_property": ["r²SCAN DFPT Γ-point phonons, permittivity and Born charges with their ground state (8 atoms, 162 k-points, further k-points of its own for the field's response): 18 s on 16 vCPUs (AMD EPYC).", "r²SCAN single point with band energies, 3 runs (8 atoms, 98 k-points): from 6 s (bands at 15 k-points) to 10 s (bands at 77 k-points) on 4 vCPUs (AMD EPYC), summing to 22 s.", "Together these used 6.3 vCPU-minutes."]}}